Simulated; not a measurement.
{"formula": "Ba2In7Ga", "space_group": "P-4m2", "property": "plasma frequency and Fermi velocity", "method": {"name": "r²SCAN", "program": "The DFT code and BoltzTraP2 26.3.1", "known_error": "In our tests on 28 metals, its plasma frequencies missed the measured ones by 13% in the median and were mostly too high, most of all in the magnets Fe and FeSn, at 1.7 and 2.6 times the measured."}, "notes": ["BoltzTraP2 interpolated the bands from 8531 irreducible k-points. The sums over the Fermi surface are at 300 K, without spin–orbit coupling. The plasma frequency is Drude's, unscreened. All electrons are taken to have one mean free path λ, which isn't calculated. Correlations that make electrons heavier are left out."], "caution": "Some of these results are doubtful; see the notes after them.", "structure": {"cell": {"a": 4.977, "c": 11.895}, "sites": [["Ba", "2g", 0, 0.5, 0.2581], ["In", "1a", 0, 0, 0], ["In", "1b", 0.5, 0.5, 0], ["In", "1c", 0.5, 0.5, 0.5], ["In", "2g", 0, 0.5, 0.6243], ["In", "2g", 0, 0.5, 0.8629], ["Ga", "1d", 0, 0, 0.5]], "relaxed_in": "r²SCAN", "starting_structure": "a calculated one from the Alexandria database"}, "values": {"plasma_frequency_eV": 3.76, "rms_fermi_velocity_1e5_m_per_s": 7.5, "resistivity_times_mean_free_path_1e-16_ohm_m2": 28.5, "lowest_plasma_frequency_eV": 2.67, "highest_plasma_frequency_eV": 4.2, "resistivity_times_mean_free_path_along_best_axis_1e-16_ohm_m2": 23.5, "resistivity_times_mean_free_path_along_worst_axis_1e-16_ohm_m2": 48.9}, "ground_state": {"method": "r²SCAN", "program": "dft", "energy_above_hull_meV_per_atom": 16, "magnetic_order": "none"}, "notes_on_the_results": {"notes": ["The plasma frequency is 4.20 eV in the ab plane and 2.67 along c, with a root mean square of 3.76. On their own k-mesh, these sums have 0.28 states per eV and atom at the Fermi level.", "The resistivity times λ is 23.5 × 10⁻¹⁶ Ω m² in the ab plane and 48.9 along c, with a harmonic mean of 28.5.", "These figures aren't quite converged: between the two densest k-meshes that were used, the lowest, the middle and the highest plasma frequency differ by 0.05, 0.18 and 0.18 eV, and their root mean square by 4%."]}, "run_times": {"this_property": ["r²SCAN single point with band energies (10 atoms, 144 k-points, bands at 40 k-points): 23 s on 4 vCPUs (AMD EPYC).", "r²SCAN single point with band energies, 16 runs (10 atoms, 144 k-points): from 15 s (bands at 84 k-points) to 2.3 min (bands at 2,133 k-points) on 16 vCPUs, summing to 18 min.", "BoltzTraP2, band interpolation and Boltzmann transport, 5 runs (10 atoms): from 3 s (6 bands, 40 irreducible k-points) to 13 s (7 bands, 1,176 irreducible k-points) on 4 vCPUs (AMD EPYC), summing to 32 s.", "BoltzTraP2, band interpolation and Boltzmann transport, 2 runs (10 atoms, 7 bands): 52 s (3,200 irreducible k-points) and 7.7 min (8,531 irreducible k-points) on 32 vCPUs (AMD EPYC).", "Together these used 9.6 vCPU-hours."]}}